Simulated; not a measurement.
{"formula": "CsNa3TiO4", "space_group": "P-1", "property": "electric field gradients and quadrupole couplings", "method": {"name": "r²SCAN", "program": "dft", "known_error": "In our tests on 74 crystals, 83 quadrupole couplings of various elements lay typically 10% from the measured ones, and within 25% four times in five, though small ones can be far off."}, "notes": ["The gradients are for atoms at rest. Vzz is the tensor's principal value of largest size. A coupling is the size of eQVzz/h, for the isotope's tabulated quadrupole moment Q (Stone, IAEA, INDC(NDS)-0833, 2021). A site's number counts its element's sites in the structure's order.", "The remaining notes are on the crystal's structure and ground state.", "In a wide-gap oxide of Ti, V, Nb, Ta, Mo or W, the gap in r²SCAN is typically 0 to 15% below the measured edge of absorption, by our tests."], "caution": "Some of these results are doubtful; see the notes after them.", "structure": {"cell": {"a": 6.505, "b": 8.524, "c": 11.312, "alpha": 82.15, "beta": 75.88, "gamma": 79.44}, "sites": [["Cs", "2i", 0.0285, 0.3812, 0.3759], ["Cs", "2i", 0.0475, 0.1384, 0.1261], ["Na", "2i", 0.1845, 0.4441, 0.8971], ["Na", "2i", 0.2044, 0.1664, 0.646], ["Na", "2i", 0.1997, 0.9433, 0.3958], ["Na", "2i", 0.4294, 0.0425, 0.8749], ["Na", "2i", 0.4613, 0.5702, 0.3746], ["Na", "2i", 0.4953, 0.334, 0.1081], ["Ti", "2i", 0.1667, 0.7153, 0.145], ["Ti", "2i", 0.4204, 0.7881, 0.6371], ["O", "2i", 0.1133, 0.2007, 0.8543], ["O", "2i", 0.1816, 0.7145, 0.3045], ["O", "2i", 0.181, 0.9185, 0.6024], ["O", "2i", 0.2012, 0.518, 0.0875], ["O", "2i", 0.3315, 0.6225, 0.7476], ["O", "2i", 0.3516, 0.8377, 0.0404], ["O", "2i", 0.4133, 0.3109, 0.4955], ["O", "2i", 0.4284, 0.1141, 0.2854]], "relaxed_in": "r²SCAN", "starting_structure": "a calculated one from the Materials Project"}, "values": {"sites": {"Cs1": {"Vzz_1e21_V_per_m2": 10.6, "asymmetry": 0.74, "isotope": "133Cs", "quadrupole_coupling_size_MHz": 0.875, "highest_NQR_line_MHz": 0.177}, "Cs2": {"Vzz_1e21_V_per_m2": -9.86, "asymmetry": 0.85, "isotope": "133Cs", "quadrupole_coupling_size_MHz": 0.818, "highest_NQR_line_MHz": 0.162}, "Na1": {"Vzz_1e21_V_per_m2": 1.5, "asymmetry": 0.66, "Vzz_axis": "at 85° to its shortest bond (to O)", "isotope": "23Na", "quadrupole_coupling_size_MHz": 3.77, "highest_NQR_line_MHz": 2.02}, "Na2": {"Vzz_1e21_V_per_m2": 1.8, "asymmetry": 0.39, "Vzz_axis": "at 89° to its shortest bond (to O)", "isotope": "23Na", "quadrupole_coupling_size_MHz": 4.53, "highest_NQR_line_MHz": 2.32}, "Na3": {"Vzz_1e21_V_per_m2": 1.3, "asymmetry": 0.06, "Vzz_axis": "at 80° to its shortest bond (to O)", "isotope": "23Na", "quadrupole_coupling_size_MHz": 3.27, "highest_NQR_line_MHz": 1.64}, "Na4": {"Vzz_1e21_V_per_m2": 0.93, "asymmetry": 0.46, "Vzz_axis": "at 88° to its shortest bond (to O)", "isotope": "23Na", "quadrupole_coupling_size_MHz": 2.34, "highest_NQR_line_MHz": 1.21}, "Na5": {"Vzz_1e21_V_per_m2": 2.08, "asymmetry": 0.04, "Vzz_axis": "at 84° to its shortest bond (to O)", "isotope": "23Na", "quadrupole_coupling_size_MHz": 5.24, "highest_NQR_line_MHz": 2.62}, "Na6": {"Vzz_1e21_V_per_m2": 1.86, "asymmetry": 0.12, "Vzz_axis": "at 85° to its shortest bond (to O)", "isotope": "23Na", "quadrupole_coupling_size_MHz": 4.68, "highest_NQR_line_MHz": 2.35}, "Ti1": {"Vzz_1e21_V_per_m2": 3.37, "asymmetry": 0.41, "isotope": "49Ti", "quadrupole_coupling_size_MHz": 20.1, "highest_NQR_line_MHz": 4.24}, "Ti2": {"Vzz_1e21_V_per_m2": 2.96, "asymmetry": 0.13, "isotope": "49Ti", "quadrupole_coupling_size_MHz": 17.7, "highest_NQR_line_MHz": 3.78}, "O1": {"Vzz_1e21_V_per_m2": 1.26, "asymmetry": 0.77, "isotope": "17O", "quadrupole_coupling_size_MHz": 0.778, "highest_NQR_line_MHz": 0.214}, "O2": {"Vzz_1e21_V_per_m2": -0.8, "asymmetry": 0.66, "isotope": "17O", "quadrupole_coupling_size_MHz": 0.492, "highest_NQR_line_MHz": 0.138}, "O3": {"Vzz_1e21_V_per_m2": -0.53, "asymmetry": 0.86, "isotope": "17O", "quadrupole_coupling_size_MHz": 0.325, "highest_NQR_line_MHz": 0.088}, "O4": {"Vzz_1e21_V_per_m2": -0.73, "asymmetry": 0.59, "isotope": "17O", "quadrupole_coupling_size_MHz": 0.449, "highest_NQR_line_MHz": 0.127}, "O5": {"Vzz_1e21_V_per_m2": 0.77, "asymmetry": 0.79, "isotope": "17O", "quadrupole_coupling_size_MHz": 0.475, "highest_NQR_line_MHz": 0.13}, "O6": {"Vzz_1e21_V_per_m2": 1.04, "asymmetry": 0.71, "isotope": "17O", "quadrupole_coupling_size_MHz": 0.647, "highest_NQR_line_MHz": 0.18}, "O7": {"Vzz_1e21_V_per_m2": 0.55, "asymmetry": 0.14, "isotope": "17O", "quadrupole_coupling_size_MHz": 0.342, "highest_NQR_line_MHz": 0.102}, "O8": {"Vzz_1e21_V_per_m2": 0.72, "asymmetry": 0.9, "isotope": "17O", "quadrupole_coupling_size_MHz": 0.444, "highest_NQR_line_MHz": 0.119}}}, "ground_state": {"method": "r²SCAN", "program": "dft", "energy_above_hull_meV_per_atom": 0, "magnetic_order": "none"}, "notes_on_the_results": {"notes": ["Where the asymmetry is near 1, Vzz's sign and axis say little."]}, "run_times": {"this_property": ["r²SCAN single point with electric field gradients (36 atoms, 72 k-points): 29 s on 16 vCPUs (AMD EPYC)."]}}